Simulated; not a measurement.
{"fragment": "Al(CH3)3", "formula": "AlC3H9", "covered_by": "CH3*, 6 in the cell, or 4.1 a nm²", "face": "θ-CuAl₂(001)", "about": "Part of a network of reactions for the thermal atomic layer deposition of CuAl2 on itself. The slab was cut from the crystal at rev-vdW-DF2's lattice (a = 6.044, c = 4.870 Å), and is 7.1 Å thick, with its lowest 55% of atoms held and Al outermost. In rev-vdW-DF2 it had the lowest surface energy of 29 endings of 9 low-index faces that aren't polar, each in its smallest cell, at chemical potentials midway between those of the film's equilibria with its two neighbouring solids. In rev-vdW-DF2's tests of this slab with Cl, CO and an adatom, a finer k-mesh than the energies' moved an energy of adsorption by up to 0.07 eV (5.8%), a wider cell (where the site was the same) by 0.02 eV (1.8%), and more held layers by 0.10 eV (8.0%), where the percentages are of those energies' mean size. The film is taken to be this form of the crystal, though it may grow in another, or be amorphous.", "method": "Plane-wave PAW DFT in our DFT code. rev-vdW-DF2 made the structures and vibrations, from starts that learned potentials proposed, and r²SCAN+rVV10, optB88-vdW and RPBE are single points on those structures. optB88-vdW is close kin to rev-vdW-DF2, so their agreement shows little. RPBE has no dispersion, so it binds large fragments too weakly, to the slab and to each other. A star marks what is adsorbed. Energies are electronic, with no zero-point energy unless they say so. PET-MAD ran with D3 dispersion. The slab is Al64Cu24, with its lowest 48 atoms held, in a cell of 1.46 nm² by 27.5 Å, with a dipole correction. Its k-mesh is 3×3 for structures and 3×3 for energies, which are extrapolated from a Gaussian smearing of 0.2 eV. Each energy had a search for lower electronic states. rev-vdW-DF2's also tested for a magnet, and the other methods have spin only where it found one. In a bond or a structure the slab's atoms are marked (s) and the layer's (l), and z is from the slab's highest atom under the layer alone. Atoms count as bonded within 1.22 times the sum of their covalent radii plus 0.1 Å, and hollows of different stacking aren't told apart. Wavenumbers are with the slab held still, so by the reduced mass the stretch of a bond to one of its atoms is too low, by up to about half where that atom is much the lighter. The layer is held still too, so the stretch of a heavy atom's bond to one of its light atoms can be several times too low. The layer's copies are spectators, and whatever the equation names is added to them. Every structure has that same count, which stay whole on the slab but are arranged anew, and its energy is taken against the layer alone, as its own search arranged it, which needn't be the lowest way. What is added can squeeze the spectators into the rest of a small cell, which can cost more than on a wide face at this coverage. Only a metal atom that is added, bare or in a complex, may bond to spectators, and not if one of its ligands is their like. Any other bond to one counts as another species, and so as another step. Whether such a layer would form, or last at a process's temperature, isn't tested here.", "the_layer_alone_in_rev-vdW-DF2": {"copies_by_their_bonds": {"C to 1 Al": 6}, "it_rebuilds_the_face": "It moves atoms of the slab by up to about 0.8 Å."}, "known_errors": ["Against 9 binding energies of H, O and small molecules on Ru, Rh and Ir, derived from measurements, the mean absolute error was 0.33 eV (29% of the mean size) in rev-vdW-DF2, 0.49 (43%) in r²SCAN+rVV10, 0.33 (29%) in optB88-vdW and 0.29 (25%) in RPBE. In rev-vdW-DF2, all of them were too strong. RPBE's error is mostly that of NH₃ and two alkanes, which it binds too weakly or not at all. In rev-vdW-DF2, 7 differences between them of over 0.2 eV (0.61 on average) were 25% off, and 100% had the right sign. So rev-vdW-DF2 missed our pass mark (0.2 eV and 25%, with differences under 50% off and 85% right in sign). Trends between faces are barely tested. No measured case had a halogen, a precursor or a large ligand, or was on Mo or a compound.", "In all 26 whole reactions that were checked against tabulated enthalpies (of metal halides, carbonyls and RuO₄), all four methods put the way from the gaseous precursor to the film too far uphill, by a mean 1.6 to 1.9 eV a molecule (47% to 57% of the mean size). Their spread doesn't show this error, and how it's shared among the steps is unknown.", "That check is of clean faces. Among spectators only two values were checked, water's binding among O on Ru and CO's barrier to burning among O on Rh (with 0.44 of a layer, against the measured 0.5), and the mean absolute error was 0.18 eV (20% of the mean size) in rev-vdW-DF2, 0.33 (37%) in r²SCAN+rVV10, 0.18 (21%) in optB88-vdW and 0.27 (30%) in RPBE. These are too few for a pass.", "A lower arrangement may exist. A fragment that is no step's reactant has seldom had such a start.", "Of 161 random states and tops on covered faces, a search twice as long from another seed found one lower by over 0.1 eV for 29 (18%), by 1.12 eV at most, and only a higher one for 25. It found one for 1 of the 2 that had none.", "In 14 random cases with no spin in the narrower cells, VASP's r²SCAN+rVV10 gave the saddles' heights over their two ends within 0.008 eV of this program's on average (1.0% of their mean size), and 0.04 eV at worst."], "search": "The learned potential PET-MAD relaxed 56 starts, and then 32 changes to the lowest. The starts brought the free molecule down onto the layer or into a hole in it, or took its poses from the clean face, so a lower form may lie behind a barrier. Some were set aside, as it bonded to a spectator (4 starts); it broke up (1 start). Another learned potential relaxed the lowest again. DFT relaxed 6 of the proposed structures.", "reaction": "Al(CH3)3(g) → Al(CH3)3*", "its_energy_eV": {"covered": {"rev-vdW-DF2": -1.03, "r²SCAN+rVV10": -1.19, "optB88-vdW": -1.12, "RPBE": 0.09, "range": "1.28 eV, 149% of their mean size (0.16 eV without RPBE)", "signs": "differ, but only by RPBE's"}, "clean": {"rev-vdW-DF2": -0.98, "r²SCAN+rVV10": -1.14, "optB88-vdW": -1.03, "RPBE": -0.21}}, "rise_from_the_clean_face_eV": {"rev-vdW-DF2": -0.05, "r²SCAN+rVV10": -0.05, "optB88-vdW": -0.09, "RPBE": 0.3, "range": "0.39 eV, 318% of their mean size (0.04 eV without RPBE)", "signs": "differ, but only by RPBE's"}, "entrance": "PET-MAD pressed the molecule through the layer onto the slab and lifted it off in several ways, and DFT relaxed only the highest point of the lowest one or two, with the height of its centre held and springs that keep its bonds from stretching far, which can raise it. A point whose layer then moved by over 0.8 Å is passed over, so the easiest way in may be lower. It lay 3.8 Å from the slab, and at -0.20 eV against the free molecule in rev-vdW-DF2. So no clear barrier over the gas was seen, but the potential may hide one further in. The layer moved by up to 0.3 Å in that relaxation, so a point further in may lie higher.", "in_rev-vdW-DF2": {"bonded": "Al to 2 Al; C to 1 Al", "bonded_on_the_clean_face": "Al to 2 Al; C to 1 Al", "bonds_to_the_slab_Å": {"Al1–Al(s)": [2.7, 2.74], "C6–Al(s)": [2.19]}, "own_bonds_Å": {"Al1–C2": 1.97, "Al1–C6": 2.16, "Al1–C10": 1.98}, "bader_charge_e": -0.2, "bader_charges_e": {"Al1": 2.1, "C2": -0.7, "C6": -0.93, "C10": -0.7}, "work_function_eV": {"the_layer_alone": 4.43, "with_it": 4.34}, "wavenumbers_cm-1": "51 87 96 109 119 144 153 159 174 187 209 280 408 510 553 563 595 629 662 679 690 1167 1176 1203 1374 1384 1386 1389 1392 1400 2882 2905 2911 2971 2971 2977 2985 2999 3036", "to_the_nearest_spectators_Å": ["H7–H(l) 2.30", "H5–H(l) 2.33", "H9–C(l) 2.47"], "structure_Å": "Al1 0.00 0.00 1.88; C2 0.86 1.53 2.79; H3 0.22 2.42 2.75; H4 1.01 1.28 3.85; H5 1.84 1.81 2.38; C6 1.35 -1.68 2.00; H7 0.73 -2.59 2.11; H8 1.42 -1.20 3.00; H9 2.39 -2.00 1.86; C10 -1.68 -0.76 2.61; H11 -1.98 -1.71 2.14; H12 -1.55 -0.95 3.69; H13 -2.52 -0.05 2.50; Al(s) 1.40 -1.23 -0.13; Al(s) -0.53 0.75 -0.66; H(l) 0.23 -4.84 2.10; H(l) 4.08 1.15 2.31; C(l) 4.86 -1.95 1.95"}, "notes_on_the_results": {"doubts": ["Al(CH3)3*, with the layer, moves an atom of the slab by about 0.83 Å, so it doesn't simply lie on the face as that was cut."]}, "run_times": ["a search for a fragment's layers with the learned potential PET-MAD (168 atoms): 4,429 s on 16 vCPUs (AMD EPYC).", "anneals by molecular dynamics, and relaxations with a learned potential, and not DFT (112 atoms): 101 s on one shared H100.", "relaxations with a learned potential, and not DFT, 2 runs (112 to 125 atoms): 1 s each on one shared H100.", "rev-vdW-DF2 relaxation of a slab in our DFT code, 11 runs (112 to 125 atoms): 94 to 502 s each on 16 vCPUs (AMD EPYC, Intel Xeon).", "rev-vdW-DF2 single point on a slab in our DFT code, with a search for lower electronic states, 7 runs (112 to 125 atoms): 154 to 562 s each on 16 vCPUs (AMD EPYC, Intel Xeon).", "a search for a fragment's poses with the learned potential PET-MAD (101 atoms): 683 s on 16 vCPUs (AMD EPYC).", "a search for a fragment's poses among spectators with the learned potential PET-MAD (125 atoms): 998 s on 16 vCPUs (AMD EPYC).", "r²SCAN+rVV10 single point on a slab in our DFT code, with a search for lower electronic states, 4 runs (112 to 125 atoms): 167 to 202 s each on 16 vCPUs (AMD EPYC).", "optB88-vdW single point on a slab in our DFT code, with a search for lower electronic states, 4 runs (112 to 125 atoms): 51 to 264 s each on 16 vCPUs (AMD EPYC, Intel Xeon).", "RPBE single point on a slab in our DFT code, with a search for lower electronic states, 4 runs (112 to 125 atoms): 43 to 166 s each on 16 vCPUs (AMD EPYC, Intel Xeon).", "rev-vdW-DF2 force constants of an adsorbate by finite differences in our DFT code, 3 runs (125 atoms): 1,025 to 2,085 s each on 16 vCPUs (Intel Xeon).", "rev-vdW-DF2 relaxation with a molecule's height held in our DFT code, with the learned potential PET-MAD choosing the steps, 2 runs (125 atoms): 174 s each on 16 vCPUs (AMD EPYC, Intel Xeon)."]}